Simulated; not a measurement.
{"formula": "KAgMgS2", "space_group": "P2/c", "property": "refractive index and optical absorption", "method": {"name": "r²SCAN+rVV10 by independent particles, moved to HSE06's gap, without excitons, local fields, phonons or spin–orbit coupling", "program": "dft", "known_error": "In our tests on 54 crystals with direct gaps over 1.2 eV, it missed the refractive index measured below the gap by 3% on average, while Abbe numbers were about a quarter too high, and absorption near the edge was often only half the measured."}, "notes": ["The onsets share the error of HSE06's gap. In our tests on 80 compounds of Cu or Ag, HSE06 missed the measured gap by 0.35 eV on average, and was usually too narrow.", "The remaining notes are on the crystal's structure and ground state.", "r²SCAN+rVV10 puts Cu's and Ag's filled d levels too high, so such a compound's gap is typically 0.6 to 1.1 eV too narrow, and can close."], "values": {"refractive_index_at_long_wavelengths": 2.1, "electronic_permittivity": 4.41, "refractive_index_at_589_nm": 2.19, "refractive_index_at_589_nm_by_polarisation": {"nearly perpendicular to the bc plane": 2.15, "at 4° from c": 2.21, "along b": 2.22}, "birefringence_at_long_wavelengths": 0.057, "birefringence_at_589_nm": 0.067, "abbe_number": 16, "onset_of_direct_absorption_at_1_per_μm_eV": 3.44, "onset_above_band_gap_eV": 0.26, "onset_of_direct_absorption_at_10_per_μm_eV": 4.13, "direct_absorption_at_589_nm_per_μm": 0, "efficiency_of_an_ideal_solar_cell_0.5_μm_thick_by_direct_absorption_percent": 1.5}, "structure": {"cell": {"a": 7.188, "b": 5.886, "c": 6.139, "beta": 109.46}, "sites": [["K", "2e", 0, 0.2646, 0.25], ["Ag", "2b", 0.5, 0.5, 0], ["Mg", "2f", 0.5, 0.9982, 0.25], ["S", "4g", 0.2726, 0.1975, 0.9118]], "relaxed_in": "r²SCAN+rVV10", "starting_structure": "a calculated one from the Alexandria database"}, "ground_state": {"method": "r²SCAN+rVV10", "program": "dft", "energy_above_hull_meV_per_atom": 34, "magnetic_order": "none"}, "notes_on_the_results": {"notes": ["Every transition is moved up by 0.57 eV, which makes the least direct gap 3.20 eV, as in HSE06. The band gap in HSE06 is 3.18 eV, and without phonons nothing is absorbed between the two.", "The transition across r²SCAN+rVV10's least direct gap, at Γ, is forbidden or nearly so: its Kane energy 2|p|²/m is under 0.01 eV. The first transition at that point whose mean Kane energy is 1 eV or more lies 1.01 eV higher.", "Some polarisation reaches 1 per μm at 3.39 eV, and at 3.77 eV all of them do, a spread of 0.38 eV. The first polarisation lies along b and the last at 11° from c, 90° apart.", "Up to 10 eV, the mean ε₂, smoothed by 0.1 eV, has peaks of 6.8 at 6.1 eV and 4.7 at 8.2 eV.", "Sunlight (AM1.5G) offers 1.1 mA/cm² above the band gap of 3.18 eV, of which a film 500 nm thick on a mirror, with no reflection at its front, absorbs 0.6. With only the radiative loss of a perfect absorber with that gap, a film's efficiency would be 1.5%."]}, "run_times": {"this_property": ["HSE06 single point with band energies (10 atoms, 40 k-points, bands at 3 k-points): 21 s on 16 vCPUs (Intel Xeon).", "r²SCAN+rVV10 single point with independent-particle optics (10 atoms, 72 k-points, 36-point k-mesh for the optics, 96 bands, k·p interpolation between the k-points): 69 s on 4 vCPUs (Intel Xeon).", "r²SCAN+rVV10 single point with independent-particle optics (10 atoms, 72 k-points, 1 k-point for the optics, 21 empty bands): 32 s on 4 vCPUs (Intel Xeon).", "Together these used 12 vCPU-minutes."]}}